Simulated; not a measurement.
{"formula": "TiNiIrGa", "space_group": "I-4m2", "property": "orbital make-up of the electronic states", "method": {"name": "r²SCAN, with Löwdin's projections of the states", "program": "our DFT code", "known_error": "In our tests on 61 crystals, our DFT code and VASP agreed within 0.05 eV on a centre and 1 point on a share nine times in ten, but another choice of orbitals often changes a share by 10 to 60% of itself, and typically moves a centre by 0.1 eV, or by 0.3 for an early metal's d and 0.7 for a metal's p."}, "notes": ["Our DFT code projects the states on free atoms' orbitals, made orthogonal by Löwdin's method, and our own script averages over energy, so counts and shares are approximate.", "A shell's centre is the mean energy of the middle 80% of its filled states, over all its element's atoms, and its marks are the means around their 10% and 90% points. Its count includes its share of the bonds, so a formally empty shell has one too.", "Energies are from the Fermi level, and states are counted down to −12 eV, or −17 for Ti 3d, Ga 4s and Ga 4p. A shell may have gaps between its marks, so its centre is a mean and needn't be a level. Weight in a distant band can pull a mark far out, and the centre too.", "Densities of states are of both spins, and are converged to about 5%, except beside narrow peaks and in dips. Those at the Fermi level are averaged over about 0.1 eV, so beside a steep edge they take in its tail.", "The rest of the states lies in shells that aren't named, such as most elements' outer s, or in no orbital, as between the atoms. Most metals' empty p shells aren't projected on, so their neighbours' counts and shares take in part of that weight.", "These states are calculated without spin–orbit coupling, which would split Ir 5d."], "values": {"filled_shells": {"Ti 3d": {"electrons_per_atom": 2.9, "centre_eV": -2.79, "lower_mark_eV": -5.7, "upper_mark_eV": -0.6}, "Ni 3d": {"electrons_per_atom": 8.8, "centre_eV": -2.35, "lower_mark_eV": -4.0, "upper_mark_eV": -1.4}, "Ir 5d": {"electrons_per_atom": 8.0, "centre_eV": -3.56, "lower_mark_eV": -5.4, "upper_mark_eV": -1.6}, "Ga 4s": {"electrons_per_atom": 1.2, "centre_eV": -7.94, "lower_mark_eV": -9.7, "upper_mark_eV": -2.9}, "Ga 4p": {"electrons_per_atom": 2.6, "centre_eV": -4.16, "lower_mark_eV": -6.7, "upper_mark_eV": -1.1}}, "states_at_the_fermi_level_per_eV_per_atom": 0.19, "mean_states_per_eV_per_atom_in_ranges_from_the_fermi_level": {"−1.5 to 0 eV": 0.48, "−0.3 to 0 eV": 0.31, "0 to 0.3 eV": 0.35, "0 to 1.5 eV": 0.73}, "shares_at_the_fermi_level_percent": {"Ti 3d": 36, "Ni 3d": 32, "Ir 5d": 13, "Ga 4p": 11, "the rest": 7}, "states_at_the_fermi_level_per_eV_per_atom_of_its_element": {"Ti 3d": 0.28, "Ni 3d": 0.25, "Ir 5d": 0.1, "Ga 4s": 0.003, "Ga 4p": 0.087}}, "structure": {"cell": {"a": 3.888, "c": 7.114}, "sites": [["Ti", "2a", 0, 0, 0], ["Ni", "2c", 0, 0.5, 0.25], ["Ir", "2d", 0, 0.5, 0.75], ["Ga", "2b", 0, 0, 0.5]], "relaxed_in": "r²SCAN", "starting_structure": "a calculated one from the Alexandria database"}, "ground_state": {"method": "r²SCAN", "program": "our DFT code", "energy_above_hull_meV_per_atom": 0, "magnetic_order": "none"}, "notes_on_the_results": {"notes": ["Within 1.5 eV of the Fermi level the density of states, per eV and atom and averaged over about 0.1 eV, is highest (1.55) at +0.40 eV. It stays above half of that from +0.23 to +0.53 eV. Within 1.5 eV of the Fermi level it is lowest (0.17) at +0.05 eV."]}, "run_times": {"this_property": ["Our DFT code, r²SCAN single point with density of states (4 atoms, 10×10×10 k-mesh, 19×19×19 k-mesh for the density of states): 39 s on 4 vCPUs (AMD EPYC)."]}}